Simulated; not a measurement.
{"formula": "CdP3", "space_group": "Pmmn", "property": "orbital make-up of the electronic states", "method": {"name": "r²SCAN, with Löwdin's projections of the states", "program": "our DFT code", "known_error": "In our tests on 61 crystals, our DFT code and VASP agreed within 0.05 eV on a centre and 1 point on a share nine times in ten, but another choice of orbitals often changes a share by 10 to 60% of itself, and typically moves a centre by 0.1 eV, or by 0.3 for an early metal's d and 0.7 for a metal's p."}, "notes": ["Our DFT code projects the states on free atoms' orbitals, made orthogonal by Löwdin's method, and our own script averages over energy, so counts and shares are approximate.", "A shell's centre is the mean energy of the middle 80% of its filled states, over all its element's atoms, and its marks are the means around their 10% and 90% points. Its count includes its share of the bonds, so a formally empty shell has one too.", "In our tests against measurement (in arXiv:1505.05245 and arXiv:2007.11150), r²SCAN put the d states of Zn and Cd 1.6 to 3.2 eV too high.", "Energies are from the Fermi level, and states are counted down to −17 eV. A shell may have gaps between its marks, so its centre is a mean and needn't be a level. Weight in a distant band can pull a mark far out, and the centre too.", "Densities of states are of both spins, and are converged to about 5%, except beside narrow peaks and in dips. Those at the Fermi level are averaged over about 0.1 eV, so beside a steep edge they take in its tail.", "The rest of the states lies in shells that aren't named, such as most elements' outer s, or in no orbital, as between the atoms. Most metals' empty p shells aren't projected on, so their neighbours' counts and shares take in part of that weight."], "structure": {"origin_choice": 2, "cell": {"a": 4.297, "b": 7.48, "c": 5.281}, "sites": [["Cd", "2a", 0.25, 0.25, 0.0746], ["P", "2b", 0.25, 0.75, 0.191], ["P", "4e", 0.25, 0.5017, 0.4123]], "relaxed_in": "r²SCAN", "starting_structure": "a calculated one from the Alexandria database"}, "values": {"filled_shells": {"Cd 4d": {"electrons_per_atom": 10.0, "centre_eV": -9.11, "lower_mark_eV": -9.6, "upper_mark_eV": -8.5}, "P 3p": {"electrons_per_atom": 3.6, "centre_eV": -4.37, "lower_mark_eV": -9.9, "upper_mark_eV": -1.3}}, "states_at_the_fermi_level_per_eV_per_atom": 0.09, "mean_states_per_eV_per_atom_in_ranges_from_the_fermi_level": {"−1.5 to 0 eV": 0.29, "−0.3 to 0 eV": 0.12, "0 to 0.3 eV": 0.081, "0 to 1.5 eV": 0.12}, "shares_at_the_fermi_level_percent": {"P 3p": 71, "Cd 4d": 1, "the rest": 28}, "states_at_the_fermi_level_per_eV_per_atom_of_its_element": {"Cd 4d": 0.002, "P 3p": 0.085}}, "ground_state": {"method": "r²SCAN", "program": "our DFT code", "energy_above_hull_meV_per_atom": 80, "magnetic_order": "none"}, "notes_on_the_results": {"notes": ["Within 1.5 eV of the Fermi level the density of states, per eV and atom and averaged over about 0.1 eV, is highest (0.53) at −1.30 eV. Within 1.5 eV of the Fermi level it is lowest (0.074) at +0.70 eV."]}, "run_times": {"this_property": ["Our DFT code, r²SCAN single point with density of states (8 atoms, 280 k-points, 1,755-point k-mesh for the density of states): 14 s on 16 vCPUs (Intel Xeon)."]}}